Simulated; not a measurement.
{"formula": "Rb2CuBrCl3", "space_group": "Aea2", "property": "relaxed structure and formation energy", "method": {"name": "r²SCAN+U+rVV10 (U = 3 eV on Cu)", "program": "dft", "known_error": "On oxides, oxysalts and halides of mono- and divalent Cu in our tests, each left out of the fit of its elements' energies, it missed measured formation enthalpies by 0.02 eV per atom on average. Its competing phases and elements may have used any of our builds. Put on one zero, their energies agreed within 0.13 meV per atom in nine of ten, but about one magnetic run in fifty ended in another state."}, "notes": ["A learned potential took the relaxation's first steps, and DFT finished it. No distortion of lower symmetry was looked for, except any that an order of spins or orbitals brings, so the crystal may be unstable against one.", "The hull is built from a list of measured and predicted phases of these elements, in the same method. Most of those were relaxed by a learned potential and then loosely by DFT, which in a few left the potential's cell as it was.", "The energies of the metals with a U, and of O₂, F₂ and Cl₂, each have a shift that is fitted to measured formation enthalpies.", "A label such as Rb1 counts that element's sites, in the structure's order.", "The formation energy is relative to bcc Rb, Cu's fitted energy, solid Br₂ and Cl₂'s fitted energy.", "Our list of phases has no other structure of this formula, so none was compared.", "The relaxed crystal is itself among the listed phases, one from the Materials Project.", "In our tests on five chlorides and bromides, the gap in r²SCAN with a U was up to 1.5 eV too narrow.", "r²SCAN+U+rVV10 can choose the wrong magnetic order, or give one to a crystal that really has none."], "caution": "Some of these results are doubtful; see the notes after them.", "values": {"formation_energy_eV_per_atom": -1.568, "energy_above_hull_meV_per_atom": 2, "band_gap_eV": 1.14, "gap_is_direct": false, "least_direct_gap_eV": 1.64, "density_g_per_cm3": 3.48, "volume_Å3_per_atom": 28.67, "magnetic_order": "ferromagnetic", "kind_of_order_is_decided_in_this_method": false, "net_moment_μB_per_formula_unit": 1.0, "dimensions_of_bonding": 3, "is_polar": true, "nearest_neighbours_Å": {"Cu–Cl": 2.26, "Cu–Br": 2.53, "Rb–Cl": 3.3}, "neighbours": {"Rb1": "8 Cl (4 at 3.30 and 4 at 3.56 Å) and 1 Br at 3.34 Å", "Rb2": "5 Cl (1 at 3.33 and 4 at 3.36 Å) and 4 Br at 3.56 Å", "Cu": "5 Cl (2 at 2.26, 1 at 2.36 and 2 at 2.76 Å) and 1 Br at 2.53 Å [CuCl₅Br octahedron, uneven bonds]", "Br": "1 Cu at 2.53 Å and 5 Rb (1 at 3.34 and 4 at 3.56 Å)", "Cl1": "1 Cu at 2.36 Å and 5 Rb (1 at 3.33 and 4 at 3.56 Å)", "Cl2": "2 Cu at 2.26 and 2.76 Å (178° apart) and 4 Rb (2 at 3.30 and 2 at 3.36 Å)"}, "lowest_mixture_of_other_formulas": [{"formula": "Rb2CuBr2Cl2", "space_group": "Cmce", "share_of_atoms": 0.5, "formation_energy_eV_per_atom": -1.506, "structure_is_from": "the Materials Project"}, {"formula": "Rb2CuCl4", "space_group": "Cmce", "share_of_atoms": 0.5, "formation_energy_eV_per_atom": -1.635, "structure_is_from": "the Materials Project"}], "energy_above_that_mixture_meV_per_atom": 2}, "structure": {"cell": {"a": 7.103, "b": 7.103, "c": 15.915}, "sites": [["Rb", "4a", 0, 0, 0], ["Rb", "4a", 0, 0, 0.2733], ["Cu", "4a", 0, 0, 0.6308], ["Br", "4a", 0, 0, 0.79], ["Cl", "4a", 0, 0, 0.4827], ["Cl", "8b", 0.2251, 0.2251, 0.6336]], "relaxed_in": "r²SCAN+U+rVV10 (U = 3 eV on Cu)", "before_relaxation": {"source": "a calculated one from the Materials Project", "space_group": "Aea2", "cell": {"a": 7.306, "b": 7.3, "c": 16.218}, "sites": [["Rb", "4a", 0, 0, 0], ["Rb", "4a", 0, 0, 0.2706], ["Cu", "4a", 0, 0, 0.63], ["Br", "4a", 0, 0, 0.7874], ["Cl", "4a", 0, 0, 0.4848], ["Cl", "8b", 0.219, 0.2197, 0.6329]]}}, "notes_on_the_results": {"notes": ["Another state ties with parallel spins, which are shown by convention.", "Through its 1 Br and 5 Cl, Cu shares corners with 4 Cu (Cu–Cl–Cu 178°). That count leaves out Rb.", "The magnetic order is undecided, since the lowest states are too close to rank with confidence.", "Occupations of the d shells' natural orbitals, out of 1 for each spin, with U = 3 eV on Cu: Cu, majority 1.00 × 4, 0.99 and minority 1.00 × 3, 0.98, 0.49.", "The electrons with a U may settle in several states, and this is the lowest that a search found in this cell.", "The band gap runs from the top of the valence bands at the zone-boundary point k = (0, 0, 1) in the majority spin to the bottom of the conduction bands at a point near k = (0, 0.59, 0) in the other. The least direct gap within one spin lies at a point near k = (0, 0.59, 0). Here k is in the reciprocal axes of the conventional cell."]}, "run_times": {"relaxation_and_ground_state": ["r²SCAN+U+rVV10 single point, 8 runs (14 atoms): from 14 s (36 k-points, light settings) to 46 s (48 k-points, spin-polarised, light settings) on 4 vCPUs (Intel Xeon), summing to 4.1 min.", "r²SCAN+U+rVV10 single point, 11 runs (spin-polarised): from 8 s (14 atoms, 4×4×4 k-mesh, light settings) to 42 s (56 atoms, 16 k-points, light settings) on 16 vCPUs, summing to 4.4 min.", "r²SCAN+U+rVV10 search for the lowest filling of the orbitals, 2 runs (14 atoms, 6 k-points, spin-polarised, light settings): 30 s to 2.7 min each on 4 vCPUs (Intel Xeon).", "r²SCAN+U+rVV10 relaxation (14 atoms, 48 k-points, spin-polarised, 6 steps): 40 s on 16 vCPUs (Intel Xeon).", "r²SCAN+U+rVV10 single point with band energies, 3 runs (14 atoms, 120 k-points, spin-polarised): from 17 s (bands at 26 k-points) to 35 s (bands at 29 k-points) on 16 vCPUs, summing to 77 s.", "Together these used 2.2 vCPU-hours."]}}